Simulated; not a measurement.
{"formula": "Cs3ThPu2Te6", "space_group": "C2/m", "property": "a calculation that gave no result", "of": {"calculation": "the analysis of the shells"}, "method": {"name": "the analysis of the shells, for the crystal as relaxed in r²SCAN+rVV10", "program": "dft"}, "notes": ["The remaining notes are on the crystal's structure and ground state.", "A partly filled 5f shell has several states in r²SCAN, and a calculation can end in one that is up to 0.1 eV per atom above the lowest, with another gap and another ranking of the magnetic orders. In our tests, r²SCAN's volumes for metals with moments on plutonium ran from 6% too small to 10% too large.", "The ground state's moments on plutonium are the spins alone, without the orbital moments that spin–orbit coupling brings. The real moments on plutonium, and their order, may be quite different, and in many such metals they vanish.", "r²SCAN+rVV10 can give a metal moments that are too large, or that the real one lacks, and can choose the wrong order."], "caution": "The crystal's structure or ground state is in some doubt; see the notes after the results.", "structure": {"cell": {"a": 8.026, "b": 13.944, "c": 9.265, "beta": 106.87}, "sites": [["Cs", "2a", 0, 0, 0], ["Cs", "4g", 0, 0.3306, 0], ["Th", "2d", 0, 0.5, 0.5], ["Pu", "4h", 0, 0.1668, 0.5], ["Te", "4i", 0.2381, 0, 0.6972], ["Te", "8j", 0.2289, 0.3366, 0.6959]], "relaxed_in": "r²SCAN+rVV10", "starting_structure": "a calculated one from the Alexandria database"}, "ground_state": {"method": "r²SCAN+rVV10", "program": "dft", "energy_above_hull_meV_per_atom": 0, "magnetic_order": "antiferromagnetic"}, "notes_on_the_results": {"notes": ["The DFT code has no result, since this run didn't finish.", "The remaining notes are on the crystal's structure and ground state.", "In its magnetic order, a distortion strains the crystal by up to 0.3% and shifts atoms by up to 0.01 Å, which is averaged out in the structure that is given.", "The ground state's Fermi level lies less than 0.1 eV above a gap of about 0.4 eV, with 2 electrons between them for every 24 atoms. Spin–orbit coupling, which is left out, splits the 5f bands of plutonium, and DFT can miss strong correlation in them, so the real states at the Fermi level may be quite different."]}, "run_times": {"this_calculation": ["r²SCAN+rVV10 single point with density of states, with its SCF unconverged (24 atoms, 60 k-points, 378-point k-mesh for the density of states, spin-polarised): 21 min on 16 vCPUs (Intel Xeon).", "r²SCAN+rVV10 single point with density of states, unfinished (24 atoms, 60 k-points, 378-point k-mesh for the density of states, spin-polarised): 5.0 h on 32 vCPUs (Intel Xeon).", "Together these used 166 vCPU-hours."]}}